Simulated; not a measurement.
{"formula": "Ba4Ag3Ge20", "space_group": "Pm-3n", "property": "sound speeds, the Debye temperature, and rough estimates of the thermal conductivity", "method": {"name": "Christoffel's equation for sound, starting from the crystal as relaxed in rev-vdW-DF2", "program": "VASP 6.6.1", "run_in": "rev-vdW-DF2", "by_quantity": ["Debye temperature, longitudinal speed of sound, transverse speed of sound: rev-vdW-DF2, from the elastic constants"], "in_general": "The elastic constants, from strained cells in the ground state's own method, give the speeds and the Debye temperature. Cahill's model gives the conductivity of a glass, and Slack's formula a rough one for the crystal, with no scattering calculated and the anharmonicity guessed from Poisson's ratio. In our test on 51 measured crystals, with r²SCAN's elastic constants, Slack's was typically off by a factor of 2.6, either way. The ground state's own program gives the stresses. Our own scripts fit the elastic constants to them, and apply the published formulas."}, "caution": "Some of these results are doubtful; see the notes after them.", "values": {"longitudinal_sound_speed_of_a_polycrystal_in_km/s": 3.8, "shear_sound_speed_of_a_polycrystal_in_km/s": 1.93, "Debye_mean_of_the_sound_speeds_in_km/s": 2.15, "highest_sound_speed_in_any_direction_in_km/s": 3.94, "lowest_sound_speed_in_any_direction_in_km/s": 1.66, "acoustic_impedance_of_a_polycrystal_in_MRayl": 22.6, "Debye_temperature_from_the_elastic_constants_in_K": 222, "least_lattice_thermal_conductivity_at_300_K_by_Cahill's_model_in_W/(m_K)": 0.49, "lattice_thermal_conductivity_at_300_K_by_Slack's_formula_in_W/(m_K)": null}, "structure": {"cell": {"a": 10.91}, "sites": [["Ba", "2a", 0, 0, 0], ["Ba", "6c", 0.25, 0, 0.5], ["Ag", "6d", 0.25, 0.5, 0], ["Ge", "16i", 0.183, 0.183, 0.183], ["Ge", "24k", 0, 0.1153, 0.3081]], "relaxed_in": "rev-vdW-DF2", "starting_structure": "a calculated one from the Materials Project"}, "notes_on_the_results": {"notes": ["Sound, from the elastic constants by VASP's rev-vdW-DF2: in a polycrystal 3.80 km/s lengthwise and 1.93 in shear, from a bulk modulus of 56.2 GPa, a shear modulus of 22.1 GPa and a density of 5.95 g/cm³. Its acoustic impedance is 22.6 MRayl.", "The three waves' speeds in km/s are 3.62, 2.14 and 2.14 along a. Over all directions they range from 1.66 to 3.94.", "Debye temperature: 222 K, from a mean speed of 2.15 km/s, which is over the single crystal's directions and weights the slowest waves most.", "Cahill's model gives 0.49 W/(m K) at 300 K for the conductivity that its lattice would have as a glass, which is roughly the least that it could have.", "In rev-vdW-DF2 it is a metal, whose electrons carry and scatter heat, so Slack's estimate is left out.", "A strain moves atoms by up to 0.11 Å, so a constant may depend on the strain's size."]}, "run_times": {"this_calculation": ["The learned potential PET-OMat, finite-difference Hessian to precondition DFT's relaxation, 3 runs (54 atoms): 12 to 19 s each on 4 vCPUs (AMD EPYC), summing to 50 s.", "VASP, rev-vdW-DF2 relaxation in a fixed cell for the elastic constants, 3 runs (54 atoms, 6×6×6 k-mesh): from 76 min (2 steps) to 9.5 h (5 steps) on 32 vCPUs (AMD EPYC), summing to 19 h.", "VASP, rev-vdW-DF2 single point for the elastic constants (54 atoms, 6×6×6 k-mesh): 48 min on 32 vCPUs (AMD EPYC).", "Together these used 622 vCPU-hours."]}}